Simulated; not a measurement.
{"series": "Crystals in Fd-3m with 2 Ba and 4 X in the primitive cell: Hall coefficients", "what_changes": "the element X, and at times its site or the structure's type", "about": "These values are gathered from the members' own records, and the series may have further members that aren't given here. A pair of members is compared in the methods that have both. The methods disagree on it if two put it in opposite orders, each by more than any stated margin, and it's otherwise too close to tell if one is within that margin. Signs are counted likewise. A percentage is null where the mean size is within the margin. Agreement between methods doesn't show that they're right.", "quantities": [{"quantity": "the mean weak-field Hall coefficient at 295 K, for equal mean free paths, in 1e-10 m³/C", "methods_and_checks": ["Plane-wave PAW DFT, on perfect crystals at zero pressure, some of which may really be disordered, or stable only at another pressure or temperature. The main method is r²SCAN. Every method takes the main one's 0 K lattice. The transport is semiclassical, and the scattering isn't calculated: all states are assumed to have equal paths. The mean is a third of the Hall tensor's trace, and is negative for electrons. Our Hall coefficients missed their lab check, which was fixed beforehand for equal paths. In 15 nonmagnetic compounds at room temperature, two of them silicides and none an aluminide, the main method's differed from the measured ones by a median 59%, with one sign wrong, and 5 of 14 elements' signs were wrong too. For equal times the compounds' differed by 57%, with no sign wrong. With the phonons' own scattering they differed by 39%, with no sign wrong, in the 14 that gave a value. Most of the measurements are of films or were read off figures, and three doubtful ones were left out. Other studies of three of our worst misses, which we looked for only afterwards, differ from those used by up to tenfold and lie nearer to ours, so these figures may overstate our errors up to twofold."], "members": [{"member": "BaAl2 (Fd-3m)", "note": "In HSE06 the program warned of a possible lower state, with a gap or unpaired spins, though true metals can get that warning too. None was searched for. The mean Hall coefficient's sign depends on the scattering: r²SCAN's for equal paths is the opposite of that for equal times, and so may be wrong.", "r²SCAN": 4.09, "PBEsol": 3.99, "LAK": 4.11, "HSE06": 4.22, "r²SCAN with spin–orbit coupling": 4.11}, {"member": "BaPd2 (Fd-3m)", "note": "The mean Hall coefficient's sign depends on the scattering: r²SCAN's for equal paths is the opposite of that for equal times, and so may be wrong.", "r²SCAN": -35.2, "PBEsol": -35.6, "LAK": -28.4, "HSE06": -36.9, "r²SCAN with spin–orbit coupling": -35.6}, {"member": "BaPt2 (Fd-3m)", "note": "The mean Hall coefficient's sign depends on the scattering: r²SCAN's for equal paths is the opposite of that for equal times, and so may be wrong.", "r²SCAN": -4.3, "PBEsol": -4.06, "LAK": -4.28, "HSE06": -3.7, "r²SCAN with spin–orbit coupling": -4.49}], "agreement": {"margin": 0.05, "all methods": {"on_each_member's_sign": {"agree": 3, "disagree": 0}, "on_each_pair's_order": {"agree": 3, "disagree": 0}}, "PBEsol against r²SCAN": {"on_each_member's_sign": {"agree": 3, "disagree": 0}, "on_each_pair's_order": {"agree": 3, "disagree": 0}, "mean_difference": -0.0867, "mean_absolute_difference_as_percent_of_the_mean_size": 1.7, "mean_absolute_difference_in_changes_between_members_as_percent_of_their_mean_size": 1.6}, "LAK against r²SCAN": {"on_each_member's_sign": {"agree": 3, "disagree": 0}, "on_each_pair's_order": {"agree": 3, "disagree": 0}, "mean_difference": 2.28, "mean_absolute_difference_as_percent_of_the_mean_size": 15.7, "mean_absolute_difference_in_changes_between_members_as_percent_of_their_mean_size": 17.3}, "HSE06 against r²SCAN": {"on_each_member's_sign": {"agree": 3, "disagree": 0}, "on_each_pair's_order": {"agree": 3, "disagree": 0}, "mean_difference": -0.323, "mean_absolute_difference_as_percent_of_the_mean_size": 5.6, "mean_absolute_difference_in_changes_between_members_as_percent_of_their_mean_size": 5.9}, "r²SCAN with spin–orbit coupling against r²SCAN": {"on_each_member's_sign": {"agree": 3, "disagree": 0}, "on_each_pair's_order": {"agree": 3, "disagree": 0}, "mean_difference": -0.19, "mean_absolute_difference_as_percent_of_the_mean_size": 1.4, "mean_absolute_difference_in_changes_between_members_as_percent_of_their_mean_size": 1.1}}}, {"quantity": "the mean weak-field Hall coefficient at 295 K, for equal relaxation times, in 1e-10 m³/C", "methods_and_checks": ["Plane-wave PAW DFT, on perfect crystals at zero pressure, some of which may really be disordered, or stable only at another pressure or temperature. The main method is r²SCAN. Every method takes the main one's 0 K lattice. The transport is semiclassical, and the scattering isn't calculated: all states are assumed to have equal times. The mean is a third of the Hall tensor's trace, and is negative for electrons. Our Hall coefficients missed their lab check, which was fixed beforehand for equal paths. In 15 nonmagnetic compounds at room temperature, two of them silicides and none an aluminide, the main method's differed from the measured ones by a median 59%, with one sign wrong, and 5 of 14 elements' signs were wrong too. For equal times the compounds' differed by 57%, with no sign wrong. With the phonons' own scattering they differed by 39%, with no sign wrong, in the 14 that gave a value. Most of the measurements are of films or were read off figures, and three doubtful ones were left out. Other studies of three of our worst misses, which we looked for only afterwards, differ from those used by up to tenfold and lie nearer to ours, so these figures may overstate our errors up to twofold."], "members": [{"member": "BaAl2 (Fd-3m)", "note": "In HSE06 the program warned of a possible lower state, with a gap or unpaired spins, though true metals can get that warning too. None was searched for. The mean Hall coefficient's sign depends on the scattering: r²SCAN's for equal paths is the opposite of that for equal times, and so may be wrong.", "r²SCAN": -0.377, "PBEsol": -0.456, "LAK": -0.265, "HSE06": -0.163, "r²SCAN with spin–orbit coupling": -0.424}, {"member": "BaPd2 (Fd-3m)", "note": "The mean Hall coefficient's sign depends on the scattering: r²SCAN's for equal paths is the opposite of that for equal times, and so may be wrong.", "r²SCAN": 15.7, "PBEsol": 8.2, "LAK": 18.8, "HSE06": 13.8, "r²SCAN with spin–orbit coupling": 16.0}, {"member": "BaPt2 (Fd-3m)", "note": "The mean Hall coefficient's sign depends on the scattering: r²SCAN's for equal paths is the opposite of that for equal times, and so may be wrong.", "r²SCAN": 2.17, "PBEsol": 1.27, "LAK": 3.55, "HSE06": 7.98, "r²SCAN with spin–orbit coupling": 2.53}], "agreement": {"margin": 0.05, "all methods": {"on_each_member's_sign": {"agree": 3, "disagree": 0}, "on_each_pair's_order": {"agree": 3, "disagree": 0}}, "PBEsol against r²SCAN": {"on_each_member's_sign": {"agree": 3, "disagree": 0}, "on_each_pair's_order": {"agree": 3, "disagree": 0}, "mean_difference": -2.83, "mean_absolute_difference_as_percent_of_the_mean_size": 46.5, "mean_absolute_difference_in_changes_between_members_as_percent_of_their_mean_size": 46.2}, "LAK against r²SCAN": {"on_each_member's_sign": {"agree": 3, "disagree": 0}, "on_each_pair's_order": {"agree": 3, "disagree": 0}, "mean_difference": 1.53, "mean_absolute_difference_as_percent_of_the_mean_size": 25.2, "mean_absolute_difference_in_changes_between_members_as_percent_of_their_mean_size": 18.6}, "HSE06 against r²SCAN": {"on_each_member's_sign": {"agree": 3, "disagree": 0}, "on_each_pair's_order": {"agree": 3, "disagree": 0}, "mean_difference": 1.37, "mean_absolute_difference_as_percent_of_the_mean_size": 43.4, "mean_absolute_difference_in_changes_between_members_as_percent_of_their_mean_size": 48.0}, "r²SCAN with spin–orbit coupling against r²SCAN": {"on_each_member's_sign": {"agree": 3, "disagree": 0}, "on_each_pair's_order": {"agree": 3, "disagree": 0}, "mean_difference": 0.204, "mean_absolute_difference_as_percent_of_the_mean_size": 3.9, "mean_absolute_difference_in_changes_between_members_as_percent_of_their_mean_size": 2.5}}}, {"quantity": "the transverse magnetoresistance at 295 K, in 10 T and for a path of 10 nm, in %", "methods_and_checks": ["Plane-wave PAW DFT, on perfect crystals at zero pressure, some of which may really be disordered, or stable only at another pressure or temperature. The main method is r²SCAN. Every method takes the main one's 0 K lattice. The transport is semiclassical, and the scattering isn't calculated: all states are assumed to have equal paths. It's a mean over three axes at right angles, and has no lab check."], "members": [{"member": "BaAl2 (Fd-3m)", "note": "In HSE06 the program warned of a possible lower state, with a gap or unpaired spins, though true metals can get that warning too. None was searched for.", "r²SCAN": 1.3, "PBEsol": 1.4, "LAK": 1.2, "HSE06": 1.2, "r²SCAN with spin–orbit coupling": 1.2}, {"member": "BaPd2 (Fd-3m)", "r²SCAN": 2.4, "PBEsol": 2.1, "LAK": 2.7, "HSE06": 2.2, "r²SCAN with spin–orbit coupling": 2.4}, {"member": "BaPt2 (Fd-3m)", "r²SCAN": 1.5, "PBEsol": 1.2, "LAK": 1.9, "HSE06": 2.6, "r²SCAN with spin–orbit coupling": 1.1}], "agreement": {"margin": 0.01, "all methods": {"on_each_member's_sign": {"agree": 3, "disagree": 0}, "on_each_pair's_order": {"agree": 1, "disagree": 2}}, "PBEsol against r²SCAN": {"on_each_member's_sign": {"agree": 3, "disagree": 0}, "on_each_pair's_order": {"agree": 2, "disagree": 1}, "mean_difference": -0.167, "mean_absolute_difference_as_percent_of_the_mean_size": 13.5, "mean_absolute_difference_in_changes_between_members_as_percent_of_their_mean_size": 36.4}, "LAK against r²SCAN": {"on_each_member's_sign": {"agree": 3, "disagree": 0}, "on_each_pair's_order": {"agree": 3, "disagree": 0}, "mean_difference": 0.2, "mean_absolute_difference_as_percent_of_the_mean_size": 15.4, "mean_absolute_difference_in_changes_between_members_as_percent_of_their_mean_size": 45.5}, "HSE06 against r²SCAN": {"on_each_member's_sign": {"agree": 3, "disagree": 0}, "on_each_pair's_order": {"agree": 2, "disagree": 1}, "mean_difference": 0.267, "mean_absolute_difference_as_percent_of_the_mean_size": 26.9, "mean_absolute_difference_in_changes_between_members_as_percent_of_their_mean_size": 118.2}, "r²SCAN with spin–orbit coupling against r²SCAN": {"on_each_member's_sign": {"agree": 3, "disagree": 0}, "on_each_pair's_order": {"agree": 2, "disagree": 1}, "mean_difference": -0.167, "mean_absolute_difference_as_percent_of_the_mean_size": 9.6, "mean_absolute_difference_in_changes_between_members_as_percent_of_their_mean_size": 36.4}}}]}